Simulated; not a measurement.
{"formula": "KLiBeCl4", "space_group": "P2_1/m", "property": "relaxed structure and formation energy", "method": {"name": "r²SCAN", "program": "dft", "known_error": "On oxides and halides in our tests, it missed measured formation enthalpies by 0.07 eV per atom and volumes by 1% on average. Its competing phases and elements may have used any of our builds. Put on one zero, their energies agreed within 0.13 meV per atom in nine of ten, but about one magnetic run in fifty ended in another state."}, "notes": ["A learned potential took the relaxation's first steps, and DFT finished it. No distortion of lower symmetry was looked for, except any that an order of spins or orbitals brings, so the crystal may be unstable against one.", "The hull is built from a list of measured and predicted phases of these elements, in the same method. Most of those were relaxed by a learned potential and then loosely by DFT, which in a few left the potential's cell as it was.", "A label such as Cl1 counts that element's sites, in the structure's order.", "The formation energy is relative to bcc K, bcc Li, hcp Be and Cl₂ molecules.", "The gap of a halide in r²SCAN is typically 25 to 35% too narrow, by our tests."], "values": {"formation_energy_eV_per_atom": -1.952, "energy_above_hull_meV_per_atom": 25, "cohesive_energy_eV_per_atom": 3.58, "band_gap_eV": 6.03, "gap_is_direct": true, "least_direct_gap_eV": 6.03, "density_g_per_cm3": 2.05, "volume_Å3_per_atom": 22.77, "magnetic_order": "none", "dimensions_of_bonding": 3, "is_polar": false, "nearest_neighbours_Å": {"Be–Cl": 2.0, "Li–Cl": 2.38, "K–Cl": 3.19}, "neighbours": {"K": "9 Cl at 3.19 to 3.43 Å", "Li": "5 Cl (1 at 2.38, 2 at 2.57 and 2 at 2.62 Å) [distorted LiCl₅ square pyramid]", "Be": "4 Cl (1 at 2.00, 1 at 2.01 and 2 at 2.06 Å) [BeCl₄ tetrahedron, angles 102 to 115°]", "Cl1": "1 Be at 2.01 Å and 4 K (1 at 3.19, 1 at 3.40 and 2 at 3.43 Å)", "Cl2": "1 Be at 2.00 Å, 1 Li at 2.38 Å and 1 K at 3.20 Å", "Cl3": "1 Be at 2.06 Å, 2 Li at 2.57 and 2.62 Å and 2 K at 3.32 and 3.38 Å"}, "shortest_distances_of_other_pairs_Å": {"Li–Be": 2.96, "K–Be": 3.58, "Li–Li": 3.84, "K–Li": 3.88}, "lowest_mixture_of_other_formulas": [{"formula": "K2BeCl4", "space_group": "Pnma", "share_of_atoms": 0.5, "formation_energy_eV_per_atom": -2.053, "structure_is_by_analogy": true}, {"formula": "Li2BeCl4", "space_group": "Pnma", "share_of_atoms": 0.5, "formation_energy_eV_per_atom": -1.901, "structure_is_from": "the Materials Project"}], "energy_above_that_mixture_meV_per_atom": 25}, "structure": {"cell": {"a": 5.848, "b": 6.806, "c": 8.399, "beta": 107.49}, "sites": [["K", "2e", 0.2341, 0.25, 0.4231], ["Li", "2e", 0.3435, 0.25, 0.9902], ["Be", "2e", 0.7071, 0.25, 0.8094], ["Cl", "2e", 0.8358, 0.25, 0.6131], ["Cl", "2e", 0.9578, 0.25, 0.0315], ["Cl", "4f", 0.4791, 0.0146, 0.789]], "relaxed_in": "r²SCAN", "before_relaxation": {"source": "a calculated one from the Alexandria database", "space_group": "P2_1/m", "cell": {"a": 5.957, "b": 6.932, "c": 8.507, "beta": 106.66}, "sites": [["K", "2e", 0.233, 0.25, 0.4214], ["Li", "2e", 0.349, 0.25, 0.9892], ["Be", "2e", 0.7104, 0.25, 0.807], ["Cl", "2e", 0.8279, 0.25, 0.6071], ["Cl", "2e", 0.9618, 0.25, 0.0212], ["Cl", "4f", 0.4871, 0.018, 0.7924]]}}, "notes_on_the_results": {"notes": ["Through its 5 Cl, Li shares edges with 2 Li and 1 Be, and corners with 3 Be. Through its 4 Cl, Be shares an edge with 1 Li, and corners with 3 Li. That count leaves out K.", "Another structure of this formula, one from our own calculations in space group Ama2, lies 24 meV per atom below the crystal. That structure has a formation energy of −1.976 eV per atom and 24.5 Å³ per atom, and is listed with 14 atoms in its primitive cell. On its own mesh of k-points, that structure's gap is 6.5 eV in r²SCAN.", "No moments survive from a start with parallel spins.", "The band gap is direct, at Γ."]}, "run_times": {"relaxation_and_ground_state": ["The learned potential PET-MAD, first guess at the structure, which DFT may not use (14 atoms): 13 s on 4 vCPUs (AMD EPYC).", "r²SCAN single point (14 atoms, 30 k-points, spin-polarised): 19 s on 4 vCPUs (Intel Xeon).", "r²SCAN single point (14 atoms, 144 k-points): 7 s on 16 vCPUs (Intel Xeon).", "r²SCAN relaxation (14 atoms, 30 k-points, 6 steps): 6 s on 16 vCPUs (Intel Xeon).", "r²SCAN single point with band energies (14 atoms, 30 k-points, bands at 92 k-points): 8 s on 16 vCPUs (Intel Xeon).", "r²SCAN single point with band energies (14 atoms, 30 k-points, bands at 11 k-points): 11 s on 4 vCPUs (Intel Xeon).", "Together these used 8.5 vCPU-minutes."]}}